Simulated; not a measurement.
{"formula": "Na2ReF6", "space_group": "P4_2/mnm", "property": "Bader charges", "method": {"name": "r²SCAN, with Bader's analysis of the density", "program": "our DFT code", "known_error": "In our tests on over 100 crystals, our DFT code's and VASP's mean charges of an element differed by 0.01 e in the median, and by about 0.3 e at most, in perchlorates, where our DFT code's match a calculation with all the electrons."}, "notes": ["A Bader charge is not an oxidation state: in a salt it's usually smaller, and in an alloy it also counts how the atoms share the space.", "Our own script averages the atoms' charges, and gives any maximum of the density on a bond between two like atoms of a non-metal or metalloid to those atoms.", "The values leave out spin–orbit coupling.", "The remaining notes are on the crystal's structure and ground state.", "With spin–orbit coupling a gap in r²SCAN is usually too narrow, so it needn't be nearer the real one than the gap without.", "The magnetic orders were compared without spin–orbit coupling, which is strong on Re, and can change which is lowest.", "r²SCAN can choose the wrong magnetic order, or give one to a crystal that really has none."], "caution": "The crystal's structure or ground state is in some doubt; see the notes after the results.", "values": {"mean_charges_e": {"Na": 0.91, "Re": 2.54, "F": -0.73}, "mean_basin_volumes_Å3": {"Na": 8.2, "Re": 11.8, "F": 16.4}}, "structure": {"cell": {"a": 5.007, "c": 10.098}, "sites": [["Na", "4e", 0, 0, 0.3359], ["Re", "2a", 0, 0, 0], ["F", "4f", 0.2773, 0.2773, 0], ["F", "8j", 0.316, 0.316, 0.3545]], "relaxed_in": "r²SCAN", "starting_structure": "a calculated one from the Open Quantum Materials Database"}, "ground_state": {"method": "r²SCAN", "program": "our DFT code", "energy_above_hull_meV_per_atom": 0, "magnetic_order": "ferromagnetic", "kind_of_order_is_decided_in_this_method": false}, "notes_on_the_results": {"notes": ["The remaining notes are on the crystal's structure and ground state.", "The magnetic order is undecided, since the lowest states are too close to rank with confidence.", "Without a U, the gap in r²SCAN of a compound with moments on an open d shell can be several times too narrow."]}, "run_times": {"this_property": ["Our DFT code, r²SCAN single point with Bader charges (18 atoms, 144 k-points, spin-polarised): 58 s on 4 vCPUs (Intel Xeon)."]}}